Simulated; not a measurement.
{"formula": "Pt(NO3)2", "space_group": "P2_1/c", "property": "band gap under pressure", "method": {"name": "r²SCAN+rVV10, from cells of slightly less and more volume with the shape and atoms relaxed, at 0 K", "program": "dft", "known_error": "In our tests of r²SCAN on nine mostly stiff crystals without moments, the gap's dE/d ln V was on average 1.0 eV from the measured one and its dE/dP 7 meV per GPa, though a soft crystal's error per GPa can be many times that."}, "notes": ["Its molecules, chains or layers are only weakly bound to one another, so the modulus, and any slope per GPa, is rough.", "The slopes leave out spin–orbit coupling, which can change them.", "The remaining notes are on the crystal's structure and ground state.", "In our tests on compounds of Rh, Ir, Pd, Pt or Au with oxygen or a halogen, the gap in r²SCAN+rVV10 was typically 30 to 50% narrower than HSE06's, which may itself be too wide.", "With spin–orbit coupling a gap in r²SCAN+rVV10 is usually too narrow, so it needn't be nearer the real one than the gap without."], "caution": "The crystal's structure or ground state is in some doubt; see the notes after the results.", "values": {"gap_slope_with_pressure_meV_per_GPa": -71.2, "gap_slope_with_log_volume_eV": 1.93, "least_direct_gap_slope_with_log_volume_eV": 1.86, "hydrostatic_bulk_modulus_GPa": 27.1}, "structure": {"cell": {"a": 4.717, "b": 5.834, "c": 8.16, "beta": 107.43}, "sites": [["Pt", "2a", 0, 0, 0], ["N", "4e", 0.2938, 0.183, 0.3277], ["O", "4e", 0.038, 0.1906, 0.2107], ["O", "4e", 0.3242, 0.1911, 0.9606], ["O", "4e", 0.4989, 0.0682, 0.3169]], "relaxed_in": "r²SCAN+rVV10", "starting_structure": "a guess, made by putting other elements into another crystal's structure, and relaxing or resizing it with learned potentials"}, "ground_state": {"method": "r²SCAN+rVV10", "program": "dft", "energy_above_hull_meV_per_atom": 80, "band_gap_eV": 2.37, "band_gap_with_spin_orbit_eV": 2.2, "magnetic_order": "none"}, "notes_on_the_results": {"notes": ["With 2% less and more volume (steps of 0.02 in ln V), and the shape and atoms relaxed, the pressure changes by +0.60 and −0.49 GPa, which is a bulk modulus of 27.1 GPa. Each 1% of volume changes a by 0.76%, b by 0.12% and c by 0.00%, and the angles too.", "The r²SCAN+rVV10 gap changes by −41 meV when squeezed and by +36 meV when stretched, so dE/d ln V is 1.93 eV and dE/dP is −71.2 meV per GPa.", "The least direct gap changes by −38 meV when squeezed and by +36 meV when stretched, so its dE/d ln V is 1.86 eV and its dE/dP is −68.6 meV per GPa.", "The remaining notes are on the crystal's structure and ground state.", "Learned potentials relaxed some other structures of this formula and put them higher, and DFT didn't calculate them, so one may still be lower."]}, "run_times": {"this_property": ["r²SCAN+rVV10 relaxation in a fixed cell, 9 runs (18 atoms, 200 k-points): from 10 s (5 steps) to 41 s (7 steps) on 16 vCPUs, summing to 3.6 min.", "r²SCAN+rVV10 single point with band energies, 3 runs (18 atoms, 54 k-points): from 8 s (bands at 69 k-points) to 11 s (bands at 70 k-points) on 16 vCPUs (Intel Xeon), summing to 27 s.", "Together these used 65 vCPU-minutes."]}}